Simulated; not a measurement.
{"formula": "Na2ZnGeO4", "space_group": "Pc", "property": "Seebeck coefficient against doping and temperature", "of": {"carriers": "electrons"}, "method": {"name": "Boltzmann equation at a constant relaxation time, on HSE06's bands with spin–orbit coupling, as our own script fitted them to its levels and r²SCAN's", "program": "The DFT code and BoltzTraP2 26.3.1", "known_error": "In our only tests with gaps over 1 eV in r²SCAN, on three oxides and TiCoSb, whose gaps reach 2.2 eV, it fell short of all 14 measured coefficients, typically by a third."}, "notes": ["BoltzTraP2 interpolated the bands from 163 k-points that symmetry leaves distinct, and misses further points near the edges by about 2 meV.", "Each mass is that of one parabolic band with as many electrons and the same conductivity or Seebeck coefficient.", "The values without an axis are for grains of all orientations side by side. In so low a symmetry the axes are the conductivity's principal ones, which are found anew at each doping and temperature.", "While one sign of carrier conducts, the coefficient depends on how the relaxation time changes with energy, and not on its length. The second set of values has scattering in proportion to the density of states, which in doped crystals missed measurements by more, nearly always falling short, and sometimes had the wrong sign.", "The highest power factor is sought among the dopings of 10¹⁷ to 10²¹ per cm³ that give the coefficient the carriers' own sign, and leave the Fermi level within 0.5 eV of the gap.", "Doping only moves the Fermi level in the static crystal's bands, which is crude at 10²¹ per cm³. Phonon drag and polarons are left out, and whether the crystal can be so doped or so heated isn't calculated.", "The remaining notes are on the crystal's structure and ground state.", "The gap in r²SCAN is typically 20 to 30% too narrow, by our tests."], "caution": "Some of these results are doubtful; see the notes after them.", "values": {"net_doping_per_cm3": [1e+18, 1e+19, 1e+20, 1e+21], "seebeck_coefficient_microvolt_per_K": {"300 K": [-371, -184, -55, null], "600 K": [-462, -268, -102, null], "900 K": [-515, -319, -141, null]}, "seebeck_coefficient_with_scattering_by_density_of_states_microvolt_per_K": {"300 K": [-323, -143, -34, null], "600 K": [-413, -221, -69, null], "900 K": [-466, -271, -100, null]}, "seebeck_coefficient_by_axis_microvolt_per_K": {"best conducting": {"300 K": [-371, -184, -55, null], "600 K": [-462, -268, -102, null], "900 K": [-515, -319, -141, null]}, "second": {"300 K": [-371, -184, -54, null], "600 K": [-462, -267, -102, null], "900 K": [-515, -319, -141, null]}, "third": {"300 K": [-372, -184, -55, null], "600 K": [-462, -268, -103, null], "900 K": [-516, -320, -141, null]}}, "conductivity_over_relaxation_time_1e18_per_ohm_m_s": {"300 K": [0.072, 0.71, 6.7, null], "600 K": [0.07, 0.69, 6.7, null], "900 K": [0.068, 0.68, 6.5, null]}, "conductivity_over_relaxation_time_by_axis_1e18_per_ohm_m_s": {"best conducting": {"300 K": [0.074, 0.73, 7.0, null], "600 K": [0.072, 0.71, 6.9, null], "900 K": [0.07, 0.7, 6.7, null]}, "second": {"300 K": [0.071, 0.71, 6.7, null], "600 K": [0.069, 0.69, 6.6, null], "900 K": [0.068, 0.67, 6.5, null]}, "third": {"300 K": [0.07, 0.69, 6.6, null], "600 K": [0.068, 0.68, 6.5, null], "900 K": [0.066, 0.66, 6.4, null]}}, "fermi_level_above_the_conduction_band_bottom_eV": {"300 K": [-0.04, 0.03, 0.19, null], "600 K": [-0.15, -0.02, 0.18, null], "900 K": [-0.27, -0.08, 0.16, null]}, "conductivity_mass_in_electron_masses": {"300 K": [0.39, 0.4, 0.42, null], "600 K": [0.4, 0.41, 0.42, null], "900 K": [0.42, 0.42, 0.43, null]}, "seebeck_mass_in_electron_masses": {"300 K": [0.39, 0.39, 0.4, null], "600 K": [0.39, 0.39, 0.4, null], "900 K": [0.4, 0.4, 0.4, null]}, "highest_power_factor_over_relaxation_time_1e10_W_per_m_K2_s": {"300 K": 2.6, "600 K": 7.2, "900 K": 13}, "doping_at_that_power_factor_per_cm3": {"300 K": 2e+19, "600 K": 6e+19, "900 K": 1e+20}, "seebeck_coefficient_at_that_power_factor_microvolt_per_K": {"300 K": -130, "600 K": -132, "900 K": -134}, "gap_of_these_bands_eV": 4.55}, "structure": {"cell": {"a": 5.314, "b": 5.573, "c": 8.9, "beta": 126.57}, "sites": [["Na", "2a", 0, 0.1793, 0], ["Na", "2a", 0.2526, 0.3197, 0.7552], ["Zn", "2a", 0.5157, 0.1864, 0.5054], ["Ge", "2a", 0.7675, 0.3157, 0.2527], ["O", "2a", 0.1222, 0.2939, 0.2784], ["O", "2a", 0.4788, 0.1544, 0.0501], ["O", "2a", 0.658, 0.3795, 0.7268], ["O", "2a", 0.8331, 0.206, 0.4584]], "relaxed_in": "r²SCAN", "starting_structure": "a measured one from the Crystallography Open Database"}, "ground_state": {"method": "r²SCAN", "program": "dft", "energy_above_hull_meV_per_atom": 0, "magnetic_order": "none"}, "notes_on_the_results": {"notes": ["The bands are r²SCAN's, corrected by a fit to HSE06's own levels at 41 k-points. Near the edges the fit misses a point that is left out of it by about 3 meV, on average.", "The bands have a gap of 4.55 eV, against a gap of 3.31 eV in r²SCAN with spin–orbit coupling.", "Within 0.3 eV of their bottom, the conduction bands have minima at Γ (one valley).", "A null Seebeck coefficient at one doping is where the Fermi level would lie over 0.5 eV beyond the gap, which wasn't calculated."]}, "run_times": {"this_property": ["r²SCAN+SOC single point with band energies, 5 runs (16 atoms, 48 k-points): from 12 s (bands at 11 k-points) to 39 s (bands at 46 k-points) on 16 vCPUs, summing to 2.1 min.", "Gaussian-process model of a hybrid's correction to the bands, 3 runs: 1 to 2 s each on 4 vCPUs (AMD EPYC), summing to 4 s.", "HSE06+SOC single point with band energies, 2 runs (16 atoms, 24 k-points, light settings): 3.5 min (bands at 12 k-points) and 3.8 min (bands at 18 k-points) on 16 vCPUs (Intel Xeon).", "BoltzTraP2, band interpolation and Boltzmann transport (16 atoms, 26 bands, 163 irreducible k-points): 9 s on 4 vCPUs (AMD EPYC).", "BoltzTraP2, band interpolation and search for valleys (16 atoms, 26 bands, 163 irreducible k-points): 4 s on 4 vCPUs (AMD EPYC).", "Together these used 2.6 vCPU-hours."]}}